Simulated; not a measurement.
{"formula": "ZrCoP", "space_group": "P6_3/mmc", "property": "orbital make-up of the electronic states", "method": {"name": "r²SCAN, with Löwdin's projections of the states", "program": "our DFT code", "known_error": "In our tests on 61 crystals, our DFT code and VASP agreed within 0.05 eV on a centre and 1 point on a share nine times in ten, but another choice of orbitals often changes a share by 10 to 60% of itself, and typically moves a centre by 0.1 eV, or by 0.3 for an early metal's d and 0.7 for a metal's p."}, "notes": ["Our DFT code projects the states on free atoms' orbitals, made orthogonal by Löwdin's method, and our own script averages over energy, so counts and shares are approximate.", "A shell's centre is the mean energy of the middle 80% of its filled states, over all its element's atoms, and its marks are the means around their 10% and 90% points. Its count includes its share of the bonds, so a formally empty shell has one too.", "Energies are from the Fermi level, and states are counted down to −12 eV, or −17 for Zr 4d and P 3p. A shell may have gaps between its marks, so its centre is a mean and needn't be a level. Weight in a distant band can pull a mark far out, and the centre too.", "Densities of states are of both spins, and are converged to about 5%, except beside narrow peaks and in dips. Those at the Fermi level are averaged over about 0.1 eV, so beside a steep edge they take in its tail.", "The rest of the states lies in shells that aren't named, such as most elements' outer s, or in no orbital, as between the atoms. Most metals' empty p shells aren't projected on, so their neighbours' counts and shares take in part of that weight.", "The remaining notes are on the crystal's structure and ground state.", "r²SCAN puts the magnetic metals Cr, Fe and Co too low in energy beside many of their compounds, so one that has been made can seem unstable, most of all where that element is among its competing phases."], "caution": "The crystal's structure or ground state is in some doubt; see the notes after the results.", "values": {"filled_shells": {"Zr 4d": {"electrons_per_atom": 3.1, "centre_eV": -2.7, "lower_mark_eV": -7.3, "upper_mark_eV": -0.5}, "Co 3d": {"electrons_per_atom": 8.0, "centre_eV": -1.91, "lower_mark_eV": -4.4, "upper_mark_eV": -0.6}, "P 3p": {"electrons_per_atom": 3.8, "centre_eV": -4.63, "lower_mark_eV": -6.2, "upper_mark_eV": -1.7}}, "states_at_the_fermi_level_per_eV_per_atom": 0.62, "mean_states_per_eV_per_atom_in_ranges_from_the_fermi_level": {"−1.5 to 0 eV": 1.0, "−0.3 to 0 eV": 0.58, "0 to 0.3 eV": 0.56, "0 to 1.5 eV": 0.45}, "shares_at_the_fermi_level_percent": {"Co 3d": 56, "Zr 4d": 29, "P 3p": 10, "the rest": 5}, "states_at_the_fermi_level_per_eV_per_atom_of_its_element": {"Zr 4d": 0.54, "Co 3d": 1.04, "P 3p": 0.19}}, "structure": {"cell": {"a": 3.719, "c": 7.322}, "sites": [["Zr", "2a", 0, 0, 0], ["Co", "2c", "1/3", "2/3", 0.25], ["P", "2d", "1/3", "2/3", 0.75]], "relaxed_in": "r²SCAN", "starting_structure": "a calculated one from the Open Quantum Materials Database"}, "ground_state": {"method": "r²SCAN", "program": "our DFT code", "energy_above_hull_meV_per_atom": 55, "magnetic_order": "none"}, "notes_on_the_results": {"notes": ["Within 1.5 eV of the Fermi level the density of states, per eV and atom and averaged over about 0.1 eV, is highest (1.41) at −1.20 eV. It stays above half of that from −2.58 to −0.33 eV, which reaches beyond those 1.5 eV. Within 1.5 eV of the Fermi level it is lowest (0.22) at the upper end of that range.", "The remaining notes are on the crystal's structure and ground state.", "The crystal lies 55 meV per atom above another structure of this formula, one from the Materials Project in space group Pnma."]}, "run_times": {"this_property": ["Our DFT code, r²SCAN single point with density of states (6 atoms, 605 k-points, 3,600-point k-mesh for the density of states): 37 s on 4 vCPUs (Intel Xeon)."]}}